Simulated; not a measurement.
{"material": "La₀.₅Bi₀.₅ScO₃/AgNb₀.₇₅Sb₀.₂₅O₃ on AgNb₀.₇₅Sb₀.₂₅O₃(001)", "family": "junctions of perovskite oxides", "design": {"substrate": "AgNb0.75Sb0.25O3", "face": "001", "first": "La0.5Bi0.5ScO3", "second": "AgNb0.75Sb0.25O3"}, "junction": "La₀.₅Bi₀.₅ScO₃/AgNb₀.₇₅Sb₀.₂₅O₃ on AgNb₀.₇₅Sb₀.₂₅O₃(001)", "structure": "perovskite", "substrate": "AgNb₀.₇₅Sb₀.₂₅O₃", "face": "(001)", "method": {"program": "dft", "version": "0.2.0 for most permittivities and relaxations of superlattices", "settings": "PAW at 520 eV. Each layer is relaxed in r²SCAN as a strained bulk crystal. Its band edges are those of a dielectric-dependent hybrid, which is PBE0 with its share of exact exchange set once to the inverse of the layer's electronic permittivity in r²SCAN. r²SCAN adds the shifts from a finer k-mesh and from spin–orbit coupling. The potentials at the atoms of an r²SCAN superlattice line up the two layers, whose middles are held while the interfaces relax, and the barriers are the mean of its two interfaces'."}, "check_against_measurements": {"summary": "The barrier for holes was compared with five measured junctions (Schafranek et al., 2011; Treske et al., 2015; Baniecki et al., 2017; Kim et al., 2019; Hoffmann et al., 2026), which are too few for a verdict. Two of the five are photoemission values that their authors think 0.3 and 0.4 eV too small, and two more junctions were left out since laboratories disagree. Its mean error was 0.58 eV in a value, more than the measured values' mean size of 0.34 eV, and 0.43 eV in a change between two junctions, which beats predicting no change (0.73 eV) only through one of the five. Two barriers calculated as 1.1 eV were measured as 0.16 and 0.30 eV, and one calculated as −0.54 eV as 0.15 eV. HSE06, which hadn't been chosen beforehand, did better on the same five, with 0.37 eV in a value and 0.16 eV in a change. The barrier for electrons did worse than predicting no change, with a mean error of 1.2 eV on six junctions, whose values were derived from valence offsets and gaps, or from tunnelling fits that their authors call underestimates (Kim et al., 2017 and 2019; Cho et al., 2021). Alloys and the gaps are unchecked.", "properties": {"barrier for holes": {"bar": "missed, with too few cases, an error in a change of 0.43 eV, against a bar of 0.35 and 0.73 for predicting no change, and an error in a value of 0.58 eV, against a bar of 0.17", "least_change_taken_as_resolved": "0.75 eV"}}, "failed": {"barrier for electrons": "an error in a change of 0.83 eV, against a bar of 0.13 and 0.27 for predicting no change"}}, "warnings": "An alloy is one small ordered cell, the interfaces are undoped, and the atoms don't vibrate. Whether a layer could be grown, or would relax its strain, separate or take another structure, is untested. Each bulk layer keeps a centre of inversion, so a ferroelectric is calculated unpolarised. The superlattice's free planes can polarise. In five junctions with a titanate, barring their moves in the plane changed the r²SCAN line-up by up to 0.05 eV. Relaxed in the DFT code's r²SCAN, eleven alloys' lattice constants lay from 0.1% below to 0.8% above the interpolated ones, so an alloy's strains can be out by that much. Two B cations in equal amounts are in rock-salt order, whose gap may be far from a random alloy's. The layers share an AO plane at one interface and a BO₂ plane at the other, and the barriers are the mean of the two. Those planes leave no charge even where the cations' valences differ, so any electron gas is left out.", "definitions": "The barrier for electrons is the second layer's conduction edge less the first's, and that for holes is the first's valence edge less the second's. Of the four methods, the last is the result, and the only one that the check against measurements speaks of. The substrate only sets the lattice in the plane. Strain is positive under tension, against a lattice that in an alloy is interpolated linearly between calculated ones.", "barriers_from_the_first_layer_into_the_second_eV": {"r²SCAN": {"electrons": -2.209, "holes": 0.389}, "HSE06": {"electrons": -2.292, "holes": 0.785}, "dielectric-dependent hybrid": {"electrons": -2.308, "holes": 0.51}, "that hybrid with spin–orbit coupling": {"electrons": -1.641, "holes": 0.453}}, "calculated_alignment": "staggered (type II)", "layers": [{"material": "La₀.₅Bi₀.₅ScO₃", "is_an_ordered_model_of_an_alloy": true, "strains_along_the_cell_vectors_in_the_plane_percent": [-2.94, -2.94], "principal_strains_in_the_plane_percent": [-2.94, -2.94], "strain_along_the_growth_percent": 2.97, "mean_bonds_A": {"Sc–O": 2.09}, "mean_B_O_B_angles_degrees": {"in the plane": 144.6, "across the plane": 150.2}, "electronic_permittivity_r2scan": 5.35, "share_of_exact_exchange": 0.187, "orbitals_of_the_edges_r2scan": {"valence": {"O 2p": 0.781, "La 5d": 0.007, "La 4f": 0.011, "Bi 6s": 0.181, "Bi 6p": 0.014}, "conduction": {"O 2s": 0.064, "O 2p": 0.141, "Sc 3d": 0.196, "La 5d": 0.021, "La 4f": 0.027, "Bi 6p": 0.536}}, "gap_eV": {"r²SCAN": 3.474, "HSE06": 4.181, "dielectric-dependent hybrid": 4.429, "that hybrid with spin–orbit coupling": 3.757}, "structure_before_relaxing_A": {"symbols": ["O", "O", "O", "O", "O", "O", "O", "O", "O", "O", "O", "O", "Sc", "Sc", "Sc", "Sc", "La", "Bi", "La", "Bi"], "cell": [[5.547, 0.0, 0.0], [0.0, 5.547, 0.0], [0.0, 0.0, 8.227989]], "positions": [[1.248075, 1.525425, -0.205706], [4.021575, 1.248075, 0.205706], [1.525425, 4.298925, -0.205706], [4.298925, 4.021575, 0.205706], [0.277342, 0.0, 2.056997], [2.496158, 2.7735, 2.056997], [1.248075, 1.525425, 4.3197], [4.021575, 1.248075, 3.908289], [1.525425, 4.298925, 4.3197], [4.298925, 4.021575, 3.908289], [-0.277342, 0.0, 6.170992], [3.050842, 2.7735, 6.170992], [0.0, 0.0, 0.0], [2.7735, 2.7735, 0.0], [0.0, 0.0, 4.113994], [2.7735, 2.7735, 4.113994], [2.7735, 0.0, 2.056997], [0.0, 2.7735, 2.056997], [2.7735, 0.0, 6.170992], [0.0, 2.7735, 6.170992]]}, "structure_after_relaxing_A": {"symbols": ["O", "O", "O", "O", "O", "O", "O", "O", "O", "O", "O", "O", "Sc", "Sc", "Sc", "Sc", "La", "Bi", "La", "Bi"], "cell": [[5.547, 0.0, 0.0], [0.0, 5.547, 0.0], [0.0, 0.0, 8.322244]], "positions": [[1.087063, 1.688229, 7.804314], [3.817821, 1.05646, 0.335197], [1.729179, 4.49054, 7.987047], [4.459937, 3.858771, 0.51793], [0.487786, 0.163408, 2.080561], [2.189215, 2.871521, 2.080561], [1.087063, 1.688229, 4.679052], [3.817821, 1.05646, 3.825925], [1.729179, 4.49054, 4.496319], [4.459937, 3.858771, 3.643192], [5.059214, -0.163408, 6.241683], [3.357785, 2.675479, 6.241683], [0.0, -0.0, -0.0], [2.7735, 2.7735, -0.0], [0.0, -0.0, 4.161122], [2.7735, 2.7735, 4.161122], [2.832404, -0.206968, 2.080561], [-0.054941, 2.591604, 2.080561], [2.714596, 0.206968, 6.241683], [0.054941, 2.955396, 6.241683]]}}, {"material": "AgNb₀.₇₅Sb₀.₂₅O₃", "is_an_ordered_model_of_an_alloy": true, "strains_along_the_cell_vectors_in_the_plane_percent": [0.0, 0.0], "principal_strains_in_the_plane_percent": [-0.0, -0.0], "strain_along_the_growth_percent": -0.08, "mean_bonds_A": {"Nb–O": 1.992, "Sb–O": 1.987}, "mean_B_O_B_angles_degrees": {"in the plane": 160.1, "across the plane": 160.1}, "electronic_permittivity_r2scan": 6.3, "share_of_exact_exchange": 0.159, "orbitals_of_the_edges_r2scan": {"valence": {"O 2p": 0.419, "Ag 4d": 0.574}, "conduction": {"Nb 4d": 0.97, "Ag 4d": 0.024}}, "gap_eV": {"r²SCAN": 1.654, "HSE06": 2.674, "dielectric-dependent hybrid": 2.631, "that hybrid with spin–orbit coupling": 2.569}, "structure_before_relaxing_A": {"symbols": ["O", "O", "O", "O", "O", "O", "O", "O", "O", "O", "O", "O", "Nb", "Nb", "Nb", "Sb", "Ag", "Ag", "Ag", "Ag"], "cell": [[5.547, 0.0, 0.0], [0.0, 5.547, 0.0], [0.0, 0.0, 7.844]], "positions": [[1.248075, 1.525425, -0.196116], [4.021575, 1.248075, 0.196116], [1.525425, 4.298925, -0.196116], [4.298925, 4.021575, 0.196116], [0.277327, 0.0, 1.961], [2.496173, 2.7735, 1.961], [1.525425, 1.248075, 4.118116], [4.298925, 1.525425, 3.725884], [1.248075, 4.021575, 4.118116], [4.021575, 4.298925, 3.725884], [-0.277327, 0.0, 5.883], [3.050827, 2.7735, 5.883], [0.0, 0.0, 0.0], [2.7735, 2.7735, 0.0], [0.0, 0.0, 3.922], [2.7735, 2.7735, 3.922], [2.7735, 0.0, 1.961], [0.0, 2.7735, 1.961], [2.7735, 0.0, 5.883], [0.0, 2.7735, 5.883]]}, "structure_after_relaxing_A": {"symbols": ["O", "O", "O", "O", "O", "O", "O", "O", "O", "O", "O", "O", "Nb", "Nb", "Nb", "Sb", "Ag", "Ag", "Ag", "Ag"], "cell": [[5.547, 0.0, 0.0], [0.0, 5.547, 0.0], [-0.003553, 0.126674, 7.837342]], "positions": [[1.212779, 1.684106, 7.605566], [3.987671, 1.217444, 0.231641], [1.555776, 4.45623, 7.605701], [4.330669, 3.989568, 0.231776], [0.328352, 0.036113, 1.961536], [2.413425, 2.807742, 1.966078], [1.562554, 1.281659, 4.175711], [4.326994, 1.623414, 3.664068], [1.216453, 4.050261, 4.173274], [3.980893, 4.392015, 3.661631], [5.215095, 0.090561, 5.875806], [3.130022, 2.865932, 5.871264], [0.0, 0.0, 0.0], [2.7735, 2.7735, 0.0], [-0.001776, 0.063337, 3.918671], [2.771724, 2.836837, 3.918671], [2.757889, 0.033035, 1.946307], [-0.005656, 2.815049, 1.95653], [2.785559, 0.093639, 5.891035], [0.002103, 2.858626, 5.880812]]}}], "superlattice": {"thicknesses_A": {"AgNb₀.₇₅Sb₀.₂₅O₃": 21.6, "La₀.₅Bi₀.₅ScO₃": 27.0}, "atoms_held": [1, 3, 6, 8, 11, 14, 17, 20, 23, 26, 29, 31, 34, 36, 39, 42, 45, 48, 51, 53, 56, 59, 63, 66, 70, 73, 76, 79, 82, 85, 89, 92, 95, 98, 102, 105, 108, 111, 115, 118], "structure_before_relaxing_A": {"symbols": ["O", "O", "O", "O", "O", "O", "O", "O", "O", "O", "O", "O", "O", "O", "O", "O", "O", "O", "O", "O", "O", "O", "O", "O", "O", "O", "O", "O", "O", "O", "O", "O", "O", "Nb", "Nb", "Nb", "Nb", "Nb", "Nb", "Nb", "Nb", "Sb", "Sb", "Sb", "Ag", "Ag", "Ag", "Ag", "Ag", "Ag", "Ag", "Ag", "Ag", "Ag", "Ag", "O", "O", "O", "O", "O", "O", "O", "O", "O", "O", "O", "O", "O", "O", "O", "O", "O", "O", "O", "O", "O", "O", "O", "O", "O", "O", "O", "O", "O", "O", "O", "O", "O", "O", "O", "O", "O", "O", "O", "Sc", "Sc", "Sc", "Sc", "Sc", "Sc", "Sc", "Sc", "Sc", "Sc", "Sc", "Sc", "Sc", "La", "La", "La", "Bi", "Bi", "Bi", "La", "La", "La", "La", "Bi", "Bi", "Bi"], "cell": [[5.547, 0.0, 0.0], [0.0, 5.547, 0.0], [-0.009771, 0.348354, 48.599983]], "positions": [[1.206561, 1.905785, 48.368208], [1.212779, 1.684106, 7.605566], [1.209226, 1.81078, 15.442908], [3.984118, 1.344118, 8.068983], [3.980565, 1.470792, 15.906325], [1.549558, 4.677909, 48.368342], [1.555776, 4.45623, 7.605701], [1.552223, 4.582904, 15.443043], [4.327116, 4.116242, 8.069118], [4.323563, 4.242916, 15.90646], [0.328352, 0.036113, 1.961536], [0.324799, 0.162787, 9.798878], [0.321246, 0.289461, 17.63622], [2.413425, 2.807742, 1.966078], [2.409872, 2.934416, 9.80342], [2.406319, 3.06109, 17.640762], [1.562554, 1.281659, 4.175711], [1.559001, 1.408333, 12.013053], [1.555448, 1.535007, 19.850395], [4.326994, 1.623414, 3.664068], [4.323441, 1.750088, 11.50141], [4.319888, 1.876762, 19.338752], [1.216453, 4.050261, 4.173274], [1.2129, 4.176935, 12.010616], [1.209347, 4.303609, 19.847958], [3.980893, 4.392015, 3.661631], [3.97734, 4.518689, 11.498973], [3.973787, 4.645363, 19.336315], [5.215095, 0.090561, 5.875806], [5.211542, 0.217235, 13.713148], [3.130022, 2.865932, 5.871264], [3.126469, 2.992606, 13.708606], [3.122916, 3.11928, 21.545948], [-0.0, -0.0, -0.0], [5.543447, 0.126674, 7.837342], [5.539894, 0.253348, 15.674684], [2.769947, 2.900174, 7.837342], [2.766394, 3.026848, 15.674684], [5.545224, 0.063337, 3.918671], [5.541671, 0.190011, 11.756013], [5.538118, 0.316685, 19.593355], [2.771724, 2.836837, 3.918671], [2.768171, 2.963511, 11.756013], [2.764618, 3.090185, 19.593355], [2.757889, 0.033035, 1.946307], [2.754336, 0.159709, 9.783649], [2.750783, 0.286383, 17.620991], [5.541344, 2.815049, 1.95653], [5.537791, 2.941723, 9.793872], [5.534238, 3.068397, 17.631214], [2.785559, 0.093639, 5.891035], [2.782006, 0.220313, 13.728377], [0.002103, 2.858626, 5.880812], [-0.00145, 2.9853, 13.718154], [5.541997, 3.111974, 21.555496], [1.077292, 2.036582, 23.115321], [1.077292, 2.036582, 31.437565], [1.077292, 2.036582, 39.759809], [3.80805, 1.404813, 23.968448], [3.80805, 1.404813, 32.290692], [3.80805, 1.404813, 40.612936], [3.817821, 1.05646, 0.335197], [1.719408, 4.838893, 23.298054], [1.719408, 4.838893, 31.620298], [1.719408, 4.838894, 39.942542], [4.450166, 4.207124, 24.151181], [4.450166, 4.207124, 32.473425], [4.450166, 4.207124, 40.795669], [4.459937, 3.858771, 0.51793], [0.478015, 0.511762, 25.713812], [0.478015, 0.511762, 34.036056], [0.478015, 0.511762, 42.3583], [2.179444, 3.219874, 25.713812], [2.179444, 3.219874, 34.036056], [2.179444, 3.219874, 42.3583], [1.077292, 2.036582, 28.312303], [1.077292, 2.036582, 36.634548], [1.077292, 2.036582, 44.956791], [3.80805, 1.404813, 27.459176], [3.80805, 1.404813, 35.78142], [3.80805, 1.404813, 44.103664], [1.719408, 4.838894, 28.12957], [1.719408, 4.838894, 36.451814], [1.719408, 4.838894, 44.774058], [4.450166, 4.207124, 27.276443], [4.450166, 4.207124, 35.598688], [4.450166, 4.207124, 43.920931], [5.049443, 0.184946, 21.55269], [5.049443, 5.731946, 29.874934], [5.049443, 5.731946, 38.197178], [5.049443, 5.731945, 46.519422], [3.348014, 3.023832, 29.874934], [3.348014, 3.023832, 38.197178], [3.348014, 3.023832, 46.519422], [5.537229, 0.348354, 23.633251], [5.537229, 0.348354, 31.955495], [5.537229, 0.348354, 40.277739], [2.763729, 3.121853, 23.633251], [2.763729, 3.121853, 31.955495], [2.763729, 3.121853, 40.277739], [2.7735, 2.7735, 0.0], [5.537229, 0.348354, 27.794374], [5.537229, 0.348354, 36.116618], [5.537229, 0.348354, 44.438861], [2.763729, 3.121853, 27.794374], [2.763729, 3.121853, 36.116618], [2.763729, 3.121853, 44.438861], [2.822633, 5.688386, 25.713812], [2.822633, 5.688386, 34.036056], [2.822633, 5.688386, 42.3583], [5.482288, 2.939957, 25.713812], [5.482288, 2.939957, 34.036056], [5.482288, 2.939958, 42.3583], [2.704825, 0.555322, 21.55269], [2.704825, 0.555322, 29.874934], [2.704825, 0.555322, 38.197178], [2.704825, 0.555322, 46.519422], [0.04517, 3.303749, 29.874934], [0.04517, 3.303749, 38.197178], [0.04517, 3.303749, 46.519422]]}, "structure_after_relaxing_A": {"symbols": ["O", "O", "O", "O", "O", "O", "O", "O", "O", "O", "O", "O", "O", "O", "O", "O", "O", "O", "O", "O", "O", "O", "O", "O", "O", "O", "O", "O", "O", "O", "O", "O", "O", "Nb", "Nb", "Nb", "Nb", "Nb", "Nb", "Nb", "Nb", "Sb", "Sb", "Sb", "Ag", "Ag", "Ag", "Ag", "Ag", "Ag", "Ag", "Ag", "Ag", "Ag", "Ag", "O", "O", "O", "O", "O", "O", "O", "O", "O", "O", "O", "O", "O", "O", "O", "O", "O", "O", "O", "O", "O", "O", "O", "O", "O", "O", "O", "O", "O", "O", "O", "O", "O", "O", "O", "O", "O", "O", "O", "Sc", "Sc", "Sc", "Sc", "Sc", "Sc", "Sc", "Sc", "Sc", "Sc", "Sc", "Sc", "Sc", "La", "La", "La", "Bi", "Bi", "Bi", "La", "La", "La", "La", "Bi", "Bi", "Bi"], "cell": [[5.547, 0.0, 0.0], [0.0, 5.547, 0.0], [-0.009771, 0.348354, 48.599983]], "positions": [[1.137649, 1.83621, 48.061655], [1.212779, 1.684106, 7.605566], [1.21006, 1.818696, 15.441947], [3.984118, 1.344118, 8.068983], [3.985643, 1.494179, 15.910378], [1.562131, 4.708322, 48.102806], [1.555776, 4.45623, 7.605701], [1.543946, 4.583912, 15.421598], [4.327116, 4.116242, 8.069118], [4.309785, 4.258202, 15.910294], [0.385681, 0.072334, 1.940821], [0.324799, 0.162787, 9.798878], [0.334178, 0.279522, 17.620727], [2.377067, 2.807121, 2.020238], [2.409872, 2.934416, 9.80342], [2.37431, 3.091743, 17.64332], [1.561141, 1.284143, 4.215555], [1.559001, 1.408333, 12.013053], [1.537604, 1.601357, 19.877588], [4.347112, 1.628108, 3.673781], [4.323441, 1.750088, 11.50141], [4.288881, 1.893613, 19.333186], [1.223133, 4.076273, 4.200819], [1.2129, 4.176935, 12.010616], [1.273478, 4.423501, 19.910872], [4.002701, 4.403714, 3.655179], [3.97734, 4.518689, 11.498973], [3.932786, 4.72596, 19.309916], [5.197946, 0.093909, 5.884107], [5.211542, 0.217235, 13.713148], [3.135835, 2.877532, 5.873119], [3.126469, 2.992606, 13.708606], [3.165889, 3.178374, 21.496186], [0.002146, -0.004233, 0.057351], [5.543447, 0.126674, 7.837342], [5.541079, 0.265022, 15.679822], [2.769947, 2.900174, 7.837342], [2.764842, 3.042374, 15.662754], [5.553257, 0.070594, 3.958593], [5.541671, 0.190011, 11.756013], [5.507452, 0.353476, 19.603148], [2.775636, 2.842214, 3.913322], [2.768171, 2.963511, 11.756013], [2.757412, 3.14962, 19.578555], [2.789383, 0.008156, 1.907721], [2.754336, 0.159709, 9.783649], [2.727057, 0.320634, 17.57477], [5.558691, 2.773208, 1.918595], [5.537791, 2.941723, 9.793872], [5.525942, 3.08385, 17.634642], [2.780535, 0.094435, 5.892922], [2.782006, 0.220313, 13.728377], [0.002887, 2.857634, 5.875205], [-0.00145, 2.9853, 13.718154], [5.503199, 3.175754, 21.793688], [1.173009, 1.919091, 23.187268], [1.077292, 2.036582, 31.437565], [1.077474, 2.033657, 39.754722], [3.812367, 1.356291, 23.863956], [3.80805, 1.404813, 32.290692], [3.804032, 1.398411, 40.603883], [3.913267, 0.978555, 0.075583], [1.760896, 4.841478, 23.445205], [1.719408, 4.838893, 31.620298], [1.718644, 4.835896, 39.939647], [4.413156, 4.215804, 24.216118], [4.450166, 4.207124, 32.473425], [4.449071, 4.204785, 40.798977], [4.564932, 3.818653, 0.091845], [0.456647, 0.484621, 25.737144], [0.478015, 0.511762, 34.036056], [0.469701, 0.500212, 42.339716], [2.195754, 3.182846, 25.730098], [2.179444, 3.219874, 34.036056], [2.184548, 3.212282, 42.340873], [1.083832, 2.026259, 28.324744], [1.077292, 2.036582, 36.634548], [1.084989, 2.013605, 44.908423], [3.808592, 1.388536, 27.476627], [3.80805, 1.404813, 35.78142], [3.800012, 1.377141, 44.117524], [1.730317, 4.832114, 28.123171], [1.719408, 4.838894, 36.451814], [1.723905, 4.835369, 44.715844], [4.468073, 4.184581, 27.297236], [4.450166, 4.207124, 35.598688], [4.464911, 4.183831, 43.95], [5.177538, 0.263529, 21.492111], [5.052089, 5.726981, 29.882063], [5.049443, 5.731946, 38.197178], [5.106232, 5.685514, 46.50741], [3.349455, 3.020545, 29.88188], [3.348014, 3.023832, 38.197178], [3.291468, 3.026709, 46.487938], [5.571705, 0.318325, 23.691513], [5.537229, 0.348354, 31.955495], [5.534539, 0.347339, 40.266674], [2.736444, 3.082544, 23.640001], [2.763729, 3.121853, 31.955495], [2.765715, 3.118226, 40.269454], [2.783275, 2.784267, 0.034604], [5.540125, 0.342237, 27.808224], [5.537229, 0.348354, 36.116618], [5.556554, 0.356416, 44.394334], [2.770714, 3.108915, 27.804656], [2.763729, 3.121853, 36.116618], [2.73766, 3.104182, 44.420785], [2.828662, 5.675206, 25.719199], [2.822633, 5.688386, 34.036056], [2.822513, 5.680446, 42.346882], [5.492939, 2.95116, 25.720717], [5.482288, 2.939957, 34.036056], [5.488054, 2.944758, 42.362703], [2.72301, 0.433477, 21.749736], [2.706914, 0.550362, 29.876798], [2.704825, 0.555322, 38.197178], [2.706305, 0.54328, 46.439401], [0.046029, 3.299142, 29.875828], [0.04517, 3.303749, 38.197178], [-0.04187, 3.364782, 46.53296]]}}, "run_times": ["r²SCAN relaxation of a strained layer in the DFT code, 4 runs (20 atoms): 41 to 76 s each on 16 vCPUs (Intel Xeon).", "r²SCAN bands and permittivity of a strained layer in the DFT code, 2 runs (20 atoms): 128 to 169 s each on 16 vCPUs (Intel Xeon).", "r²SCAN, HSE06, dielectric-dependent hybrid and spin–orbit levels of a strained layer in the DFT code, 2 runs (20 atoms): 268 to 635 s each on 16 vCPUs (Intel Xeon).", "r²SCAN relaxation of the superlattice (120 atoms): 945 s on 16 vCPUs (Intel Xeon)."]}